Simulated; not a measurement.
{"formula": "Sr3Pd2Ag9", "space_group": "Immm", "property": "plasma frequency and Fermi velocity", "method": {"name": "r²SCAN", "program": "The DFT code and BoltzTraP2 26.3.1", "known_error": "In our tests on 28 metals, its plasma frequencies missed the measured ones by 13% in the median and were mostly too high, most of all in the magnets Fe and FeSn, at 1.7 and 2.6 times the measured."}, "notes": ["BoltzTraP2 interpolated the bands from 13202 irreducible k-points. The sums over the Fermi surface are at 300 K, without spin–orbit coupling. The plasma frequency is Drude's, unscreened. All electrons are taken to have one mean free path λ, which isn't calculated. Correlations that make electrons heavier are left out."], "values": {"plasma_frequency_eV": 4.6, "rms_fermi_velocity_1e5_m_per_s": 7.2, "resistivity_times_mean_free_path_1e-16_ohm_m2": 17.8, "lowest_plasma_frequency_eV": 4.33, "highest_plasma_frequency_eV": 4.9, "resistivity_times_mean_free_path_along_best_axis_1e-16_ohm_m2": 16.0, "resistivity_times_mean_free_path_along_worst_axis_1e-16_ohm_m2": 20.2}, "structure": {"cell": {"a": 4.612, "b": 10.006, "c": 13.35}, "sites": [["Sr", "2a", 0, 0, 0], ["Sr", "4i", 0, 0, 0.3157], ["Pd", "4h", 0, 0.1973, 0.5], ["Ag", "2d", 0.5, 0, 0.5], ["Ag", "8l", 0, 0.275, 0.119], ["Ag", "8l", 0, 0.3588, 0.3263]], "relaxed_in": "r²SCAN", "starting_structure": "a calculated one from the Alexandria database"}, "ground_state": {"method": "r²SCAN", "program": "dft", "energy_above_hull_meV_per_atom": 46, "magnetic_order": "none"}, "notes_on_the_results": {"notes": ["The plasma frequency is 4.90 eV along a, 4.56 along b and 4.33 along c, with a root mean square of 4.60. On their own k-mesh, these sums have 0.34 states per eV and atom at the Fermi level.", "The resistivity times λ is 16.0 × 10⁻¹⁶ Ω m² along a, 17.8 along b and 20.2 along c, with a harmonic mean of 17.8."]}, "run_times": {"this_property": ["r²SCAN single point with band energies, 42 runs (14 atoms, 135 k-points): from 17 s (bands at 409 k-points) to 2.3 min (bands at 734 k-points) on 16 vCPUs, summing to 41 min.", "BoltzTraP2, band interpolation and Boltzmann transport, 5 runs (14 atoms, 6 bands): from 5 s (54 irreducible k-points) to 41 s (2,349 irreducible k-points) on 4 vCPUs (AMD EPYC), summing to 69 s.", "BoltzTraP2, band interpolation and Boltzmann transport, 2 runs (14 atoms, 6 bands): 2.3 min (6,336 irreducible k-points) and 10 min (13,202 irreducible k-points) on 32 vCPUs.", "Together these used 18 vCPU-hours."]}}